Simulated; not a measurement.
{"formula": "VHBrCl6", "space_group": "P1", "property": "magnetic ground state among collinear orders", "method": {"name": "r²SCAN+rVV10", "program": "dft", "known_error": "On insulators without a U in our tests, it told rightly whether a magnet has a net moment or is an antiferromagnet in 124 of 135, missed measured ordered moments by 0.4 μB on average, and gave an order to 9 of 22 that really have none. Its competing phases and elements may have used any of our builds. Put on one zero, their energies agreed within 0.13 meV per atom in nine of ten, but about one magnetic run in fifty ended in another state."}, "notes": ["The moments are spins alone, and a site's is that within a sphere whose radius is about 0.4 of its atom's shortest bond.", "A label such as Cl2 counts that element's sites, in the structure's order.", "Without a U, the gap in r²SCAN+rVV10 of a compound with moments on an open d shell can be several times too narrow."], "caution": "Some of these results are doubtful; see the notes after them.", "values": {"magnetic_order": "antiferromagnetic", "kind_of_order_is_decided_in_this_method": true, "net_moment_μB_per_formula_unit": 0.0, "site_moments_μB": {"V": [0.83, -0.83], "Cl2": [0.03, -0.03], "Cl3": [0.05, -0.05]}, "list_of_orders": [{"order": "the ground state's order (spins opposed in none of the V–V pairs at 5.94 Å, none at 6.65 Å and all at 6.79 Å)", "energy_meV_per_magnetic_atom": -7.1}, {"order": "spins opposed in none of the V–V pairs at 5.94 Å, all at 6.65 Å and none at 6.79 Å", "energy_meV_per_magnetic_atom": -6.6}, {"order": "spins opposed in all of the V–V pairs at 5.94 Å, none at 6.65 Å and none at 6.79 Å", "energy_meV_per_magnetic_atom": -3.7}, {"order": "spins opposed in all of the V–V pairs at 5.94 Å, all at 6.65 Å and all at 6.79 Å", "energy_meV_per_magnetic_atom": -3.5}, {"order": "parallel spins", "energy_meV_per_magnetic_atom": 0}]}, "structure": {"cell": {"a": 5.913, "b": 6.809, "c": 7.679, "alpha": 119.48, "beta": 101.05, "gamma": 109.42}, "sites": [["V", "1a", 0, 0, 0], ["H", "1a", 0.334, 0.559, 0.7246], ["Br", "1a", 0.0736, 0.7643, 0.3972], ["Cl", "1a", 0.0556, 0.7165, 0.6929], ["Cl", "1a", 0.1346, 0.7662, 0.1046], ["Cl", "1a", 0.3723, 0.3403, 0.172], ["Cl", "1a", 0.4989, 0.4781, 0.7502], ["Cl", "1a", 0.7558, 0.0491, 0.7881], ["Cl", "1a", 0.8236, 0.0904, 0.2349]], "relaxed_in": "r²SCAN+rVV10", "starting_structure": "a calculated one from the Alexandria database"}, "ground_state": {"method": "r²SCAN+rVV10", "program": "dft", "energy_above_hull_meV_per_atom": 54}, "notes_on_the_results": {"notes": ["By their coarse meshes of k-points, the list's energies can be several meV off.", "Spins are parallel out to 6.68 Å, and opposed in all of the V–V pairs at 6.81 Å and in none at 7.34 Å. The spins form alternating (0 1 −1) layers, 6.1 Å apart.", "This is the lowest state found from 13 collinear starts. The list's distances and energies, per V, are from rougher runs with fewer k-points, on the structure relaxed from parallel spins. With the two compared states relaxed and with the full k-points, this state lies 8.4 meV per V below parallel spins. The list leaves out further states, from +0.3 up."]}}